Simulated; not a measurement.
{"formula": "MgIn2(BO3)2", "space_group": "P-1", "property": "band gap", "method": {"name": "HSE06, without phonons or spin–orbit coupling, but for the values that name the coupling", "program": "dft", "known_error": "In our tests on 31 oxides and halides of Zn, Cd, Ga, In, Ge, Sn or Sb, HSE06's gap was nearly always narrower than the measured one, by 0.55 eV on average."}, "notes": ["Coordinates of k are in the reciprocal axes of the conventional cell."], "structure": {"cell": {"a": 5.047, "b": 5.239, "c": 6.018, "alpha": 65.94, "beta": 75.77, "gamma": 65.25}, "sites": [["Mg", "1a", 0, 0, 0], ["In", "2i", 0.2614, 0.6489, 0.6077], ["B", "2i", 0.2914, 0.2612, 0.216], ["O", "2i", 0.0895, 0.5386, 0.2183], ["O", "2i", 0.1544, 0.0554, 0.2628], ["O", "2i", 0.4127, 0.8261, 0.807]], "relaxed_in": "r²SCAN", "starting_structure": "a calculated one from the Alexandria database"}, "values": {"band_gap_eV": 3.46, "gap_type": "indirect", "valence_top_at": "zone-boundary point k = (0.5, 0.5, 0.5)", "conduction_bottom_at": "zone-boundary point k = (0, 0, 0.5)", "least_direct_gap_eV": 4.13, "least_direct_gap_at": "zone-boundary point k = (0, 0, 0.5)", "band_gap_with_spin_orbit_eV": 3.46}, "ground_state": {"method": "r²SCAN", "program": "dft", "energy_above_hull_meV_per_atom": 104, "band_gap_eV": 2.77, "magnetic_order": "none"}, "notes_on_the_results": {"notes": ["Spin–orbit coupling doesn't change the gap in r²SCAN on this structure, and so is taken not to change HSE06's."]}, "run_times": {"this_property": ["HSE06 single point with band energies (11 atoms, 80 k-points, bands at 4 k-points): 13 s on 16 vCPUs (AMD EPYC).", "r²SCAN+SOC single point with band energies (11 atoms, 80 k-points, with a search for the band edges over many further k-points): 10 s on 16 vCPUs (AMD EPYC).", "Together these used 6.1 vCPU-minutes.", "Of these, the runs added for a study of the band edges with spin–orbit coupling (methods run: r²SCAN+SOC) used 2.7 vCPU-minutes.", "A calculation may also rest on runs that weren't added for it."]}}